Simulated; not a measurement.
{"formula": "KPaSe2S", "space_group": "P4/mmm", "property": "refractive index and optical absorption", "method": {"name": "r²SCAN+rVV10 by independent particles, moved to HSE06's gap, without excitons, local fields, phonons or spin–orbit coupling", "program": "dft", "known_error": "In our tests on 54 crystals with direct gaps over 1.2 eV, it missed the refractive index measured below the gap by 3% on average, while Abbe numbers were about a quarter too high, and absorption near the edge was often only half the measured."}, "notes": ["If p, d or f levels of Pa form a band edge, spin–orbit coupling mixes them, which can brighten a weak or forbidden transition, though not one that parity forbids, and can shrink the spread between polarisations. r²SCAN+rVV10 misplaces the f levels of Pa, so the transitions from or to them are unreliable.", "The onsets share the error of HSE06's gap. In our three tests on gaps that end in an empty f level, HSE06 without spin–orbit coupling lay 0 to 1.1 eV above the measured optical gap.", "The remaining notes are on the crystal's structure and ground state.", "Few compounds of Pa have been made, so a missing competing phase is likelier than usual.", "With spin–orbit coupling a gap in r²SCAN+rVV10 is usually too narrow, so it needn't be nearer the real one than the gap without."], "caution": "Some of these results are doubtful; see the notes after them.", "structure": {"cell": {"a": 5.477, "c": 5.19}, "sites": [["K", "1a", 0, 0, 0], ["Pa", "1d", 0.5, 0.5, 0.5], ["Se", "2e", 0, 0.5, 0.5], ["S", "1c", 0.5, 0.5, 0]], "relaxed_in": "r²SCAN+rVV10", "starting_structure": "a calculated one from the Alexandria database"}, "values": {"refractive_index_at_long_wavelengths": 2.76, "electronic_permittivity": 7.64, "refractive_index_at_589_nm": 2.92, "refractive_index_at_589_nm_by_polarisation": {"across c": 2.91, "along c": 2.94}, "birefringence_at_long_wavelengths": 0.131, "birefringence_at_589_nm": 0.033, "abbe_number": null, "onset_of_direct_absorption_at_1_per_μm_eV": 1.66, "onset_above_band_gap_eV": 0.06, "onset_of_direct_absorption_at_10_per_μm_eV": 1.78, "direct_absorption_at_589_nm_per_μm": 30, "efficiency_of_an_ideal_solar_cell_0.5_μm_thick_by_direct_absorption_percent": 28.6}, "ground_state": {"method": "r²SCAN+rVV10", "program": "dft", "energy_above_hull_meV_per_atom": 39, "magnetic_order": "none"}, "notes_on_the_results": {"notes": ["Every transition is moved up by 0.51 eV, which makes the least direct gap 1.60 eV, as in HSE06. That is also its band gap.", "The transition across r²SCAN+rVV10's least direct gap, at A, is forbidden or nearly so: its Kane energy 2|p|²/m is under 0.01 eV. The first transition at that point whose mean Kane energy is 1 eV or more lies 0.07 eV higher.", "Some polarisation reaches 1 per μm at 1.66 eV, and at 1.80 eV all of them do, a spread of 0.15 eV. By axis, it is first reached at 1.66 eV across c and 1.80 eV along c.", "Up to 9 eV, the mean ε₂, smoothed by 0.1 eV, has peaks of 9.0 at 2.0 eV, 7.1 at 4.0 eV, 6.2 at 5.7 eV and 4.6 at 7.3 eV.", "Light of 589 nm lies above the direct gap, so the index there is the real part of a complex one, which we haven't tested and which can change fast with the wavelength. The mean index doesn't rise from 656 nm to 486, where it is 3.87 and 2.44, so it has no Abbe number.", "Sunlight (AM1.5G) offers 25.5 mA/cm² above the band gap of 1.60 eV, of which a film 500 nm thick on a mirror, with no reflection at its front, absorbs 23.9. With only the radiative loss of a perfect absorber with that gap, a film's efficiency would be 28.6%.", "Spin–orbit coupling, which is left out, narrows the least direct gap by 0.26 eV, and may move the onsets by as much.", "The remaining notes are on the crystal's structure and ground state.", "At its size, the gap in r²SCAN+rVV10 is typically 20 to 40% too narrow, by our tests, and can be under half the real one."]}, "run_times": {"this_property": ["HSE06 single point with band energies (5 atoms, 108 k-points, bands at 5 k-points): 86 s on 16 vCPUs (Intel Xeon).", "r²SCAN+rVV10 single point with independent-particle optics (5 atoms, 108 k-points, 70 bands, k·p interpolation between the k-points): 30 s on 4 vCPUs (Intel Xeon).", "r²SCAN+rVV10 single point with independent-particle optics (5 atoms, 108 k-points, 1 k-point for the optics, 21 empty bands): 16 s on 4 vCPUs (Intel Xeon).", "Together these used 26 vCPU-minutes."]}}